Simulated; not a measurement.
{"formula": "SrCo4Al8", "space_group": "I4/mmm", "property": "magnetic ground state among collinear orders", "method": {"name": "r²SCAN", "program": "dft", "known_error": "On metals of V to Ni other than oxides and halides in our tests, it told rightly whether a magnet has a net moment or is an antiferromagnet in 82 of 96, made strong magnets' net moments 14% too large on average, and gave moments to 13 of 22 that have no magnetic order. Its competing phases and elements may have used any of our builds. Put on one zero, their energies agreed within 0.13 meV per atom in nine of ten, but about one magnetic run in fifty ended in another state."}, "notes": ["The moments are spins alone, and a site's is that within a sphere whose radius is about 0.4 of its atom's shortest bond.", "Moments that are too large can reverse the polarisation's sign, as they do in iron.", "r²SCAN puts the magnetic metals Cr, Fe and Co too low in energy beside many of their compounds, so one that has been made can seem unstable, most of all where that element is among its competing phases.", "In our tests r²SCAN made most magnetic metals' net moments too large, a few by over half. A weak moment can be several times too large, and even a large one may not be real."], "caution": "Some of these results are doubtful; see the notes after them.", "values": {"magnetic_order": "ferromagnetic", "kind_of_order_is_decided_in_this_method": false, "net_moment_μB_per_formula_unit": 4.38, "magnetisation_T": 0.27, "site_moments_μB": {"Co": 1.23}, "spin_polarisation_at_fermi_level_percent": -37, "list_of_orders": [{"order": "parallel spins", "energy_meV_per_magnetic_atom": 0}, {"order": "spins opposed in none of the Co–Co pairs at 2.49 Å and half at 4.38 Å", "energy_meV_per_magnetic_atom": 1.5}, {"order": "spins opposed in none of the Co–Co pairs at 2.49 Å and all at 4.38 Å", "energy_meV_per_magnetic_atom": 7.3}, {"order": "spins opposed in half of the Co–Co pairs at 2.49 Å and 3/4 at 4.38 Å", "energy_meV_per_magnetic_atom": 81}, {"order": "spins opposed in all of the Co–Co pairs at 2.49 Å and all at 4.38 Å (1.0 μB on Co)", "energy_meV_per_magnetic_atom": 107}]}, "structure": {"cell": {"a": 8.763, "c": 4.972}, "sites": [["Sr", "2a", 0, 0, 0], ["Co", "8f", 0.25, 0.25, 0.25], ["Al", "8i", 0.3469, 0, 0], ["Al", "8j", 0.2749, 0.5, 0]], "relaxed_in": "r²SCAN", "starting_structure": "a guess, made by putting other elements into a known structure and scaling its cell"}, "ground_state": {"method": "r²SCAN", "program": "dft", "energy_above_hull_meV_per_atom": 125}, "notes_on_the_results": {"notes": ["By their coarse meshes of k-points, the list's energies can be several meV off.", "The polarisation is averaged over about 0.1 eV, and is negative since it favours the minority spin.", "The magnetic order is undecided, since the lowest states are too close to rank with confidence. One of them has opposed spins and no net moment, and the values are for another.", "This is the lowest state found from 11 collinear starts. The list's distances and energies, per Co, are from rougher runs with fewer k-points, on the structure relaxed from parallel spins. With the full k-points, and relaxed only where that promised a gain, the best other state lies 2.1 meV per Co higher. The list leaves out further states, from +90 up."]}}